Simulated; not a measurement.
{"formula": "BaZnF4", "space_group": "Pnma", "property": "orbital make-up of the electronic states", "method": {"name": "r²SCAN, with Löwdin's projections of the states", "program": "our DFT code", "known_error": "In our tests on 61 crystals, our DFT code and VASP agreed within 0.05 eV on a centre and 1 point on a share nine times in ten, but another choice of orbitals often changes a share by 10 to 60% of itself, and typically moves a centre by 0.1 eV, or by 0.3 for an early metal's d and 0.7 for a metal's p."}, "notes": ["Our DFT code projects the states on free atoms' orbitals, made orthogonal by Löwdin's method, and our own script averages over energy, so counts and shares are approximate.", "A shell's centre is the mean energy of the middle 80% of its filled states, over all its element's atoms, and its marks are the means around their 10% and 90% points. Its count includes its share of the bonds, so a formally empty shell has one too.", "What a shell has below the lowest energy that is counted, as in the 2s bands of N, O and F, is left out, so its count can be short.", "In our tests against measurement (in arXiv:1505.05245 and arXiv:2007.11150), r²SCAN put the d states of Zn and Cd 1.6 to 3.2 eV too high.", "Energies are from the valence-band top, and states are counted down to −12 eV, or −17 for Ba 5p and Zn 3d. A shell may have gaps between its marks, so its centre is a mean and needn't be a level. Weight in a distant band can pull a mark far out, and the centre too.", "The shares of the highest filled and the lowest empty state are means over any states that are degenerate with them. Those within 0.3 eV can differ, since a flatter band nearby can outweigh that state.", "The empty d shell of Ba is projected on for the shares, and not for the counts.", "The d shell of Ba is wide enough to take in part of the neighbours' states, so its weight in the filled states can be too high.", "These states are calculated without spin–orbit coupling, which would split Ba 5p.", "The remaining notes are on the crystal's structure and ground state.", "The gap of a halide in r²SCAN is typically 25 to 35% too narrow, by our tests."], "caution": "Some of these results are doubtful; see the notes after them.", "values": {"filled_shells": {"Ba 5p": {"electrons_per_atom": 6.0, "centre_eV": -9.52, "lower_mark_eV": -9.7, "upper_mark_eV": -8.4}, "Zn 3d": {"electrons_per_atom": 10.0, "centre_eV": -3.09, "lower_mark_eV": -4.5, "upper_mark_eV": -0.9}, "F 2p": {"electrons_per_atom": 5.8, "centre_eV": -2.42, "lower_mark_eV": -4.4, "upper_mark_eV": -1.1}}, "shares_within_0.3_eV_of_the_valence_band_top_percent": {"F 2p": 60, "Zn 3d": 39, "the rest": 1}, "shares_within_0.3_eV_of_the_conduction_band_bottom_percent": {"F 2p": 6, "Ba 5d": 1, "the rest": 93}, "shares_of_the_highest_filled_state_percent": {"F 2p": 61, "Zn 3d": 38, "the rest": 1}, "shares_of_the_lowest_empty_state_percent": {"F 2p": 4, "Ba 5d": 1, "the rest": 95}}, "structure": {"cell": {"a": 5.763, "b": 4.24, "c": 14.493}, "sites": [["Ba", "4c", 0.2494, 0.25, 0.1029], ["Zn", "4c", 0.2823, 0.25, 0.8393], ["F", "4c", 0.0167, 0.25, 0.9267], ["F", "4c", 0.1054, 0.25, 0.7245], ["F", "4c", 0.2132, 0.25, 0.3306], ["F", "4c", 0.4928, 0.25, 0.9455]], "relaxed_in": "r²SCAN", "starting_structure": "a calculated one from the Open Quantum Materials Database"}, "ground_state": {"method": "r²SCAN", "program": "our DFT code", "energy_above_hull_meV_per_atom": 8, "magnetic_order": "none"}, "notes_on_the_results": {"notes": ["The highest energy at which Ba 5p holds most of the states is −9.26 eV, and the next band begins 3.80 eV above that.", "The rest of the states lies in shells that aren't named, such as most elements' outer s, or in no orbital, as between the atoms. At the conduction-band bottom it is so large that the named shells are a poor description. Most metals' empty p shells aren't projected on, so their neighbours' counts and shares take in part of that weight.", "The remaining notes are on the crystal's structure and ground state.", "The crystal's relaxation began in space group P2_1/c with 24 atoms in the primitive cell, and ended within 0.03 Å of the higher symmetry of space group Pnma.", "Another structure of this formula, a measured one (COD 2104455) in space group Cmc2_1, lies 6 meV per atom below the crystal."]}, "run_times": {"this_property": ["Our DFT code, r²SCAN single point with density of states, 2 runs (24 atoms, 90 k-points, 520-point k-mesh for the density of states): 22 to 44 s each on 16 vCPUs.", "Of these, the runs added for the analysis of the shells (methods run: r²SCAN) used 12 vCPU-minutes.", "Of these, the runs added for the analysis of the band edges (methods run: r²SCAN) used 5.9 vCPU-minutes.", "A calculation may also rest on runs that weren't added for it."]}}